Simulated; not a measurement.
{"series": "CH2C(O)CHCC* → CH2CCHCC* + O*, on the clean faces of conductors", "what_changes": "the face", "about": "These values are gathered from the members' own records, and the series may have further members that aren't given here. A pair of members is compared in the methods that have both. The methods disagree on it if two put it in opposite orders, each by more than any stated margin, and it's otherwise too close to tell if one is within that margin. Signs are counted likewise. A percentage is null where the mean size is within the margin. Agreement between methods doesn't show that they're right.", "quantities": [{"quantity": "the reaction's energy, in eV", "methods_and_checks": ["Plane-wave PAW DFT. rev-vdW-DF2 made the structures and vibrations, from starts that learned potentials proposed, and r²SCAN+rVV10, optB88-vdW and RPBE are single points on those structures. optB88-vdW is close kin to rev-vdW-DF2, so their agreement shows little, and RPBE has no dispersion, so it binds large fragments too weakly. A star marks what is adsorbed. Each fragment is alone in its cell on a clean face, where a film that grows is crowded and rough. Energies are electronic, with no zero-point energy unless they say so. Against 9 binding energies of H, O and small molecules on Ru, Rh and Ir, derived from measurements, the mean absolute error was 0.33 eV (29% of the mean size) in rev-vdW-DF2, 0.49 (43%) in r²SCAN+rVV10, 0.33 (29%) in optB88-vdW and 0.29 (25%) in RPBE. In rev-vdW-DF2, all of them were too strong. RPBE's error is mostly that of NH₃ and two alkanes, which it binds too weakly or not at all. In rev-vdW-DF2, 7 differences between them of over 0.2 eV (0.61 on average) were 25% off, and 100% had the right sign. So rev-vdW-DF2 missed our pass mark (0.2 eV and 25%, with differences under 50% off and 85% right in sign). Trends between faces are barely tested. No measured case had a halogen, a precursor or a large ligand, or was on Mo or a compound."], "members": [{"member": "NiAl(100)", "rev-vdW-DF2": -0.19, "r²SCAN+rVV10": -0.13, "optB88-vdW": -0.31, "RPBE": -0.23}, {"member": "ScSi(010)", "rev-vdW-DF2": 0.0, "r²SCAN+rVV10": 0.09, "optB88-vdW": -0.08, "RPBE": -0.1}], "agreement": {"margin": 0.05, "all methods but RPBE": {"on_each_member's_sign": {"agree": 1, "disagree": 1}, "on_each_pair's_order": {"agree": 1, "disagree": 0}}, "all methods": {"on_each_member's_sign": {"agree": 1, "disagree": 1}, "on_each_pair's_order": {"agree": 1, "disagree": 0}}, "r²SCAN+rVV10 against rev-vdW-DF2": {"on_each_member's_sign": {"agree": 1, "disagree": 0, "too_close_to_tell": 1}, "on_each_pair's_order": {"agree": 1, "disagree": 0}, "mean_difference": 0.075, "mean_absolute_difference_as_percent_of_the_mean_size": 78.9, "mean_absolute_difference_in_changes_between_members_as_percent_of_their_mean_size": 15.8}, "optB88-vdW against rev-vdW-DF2": {"on_each_member's_sign": {"agree": 1, "disagree": 0, "too_close_to_tell": 1}, "on_each_pair's_order": {"agree": 1, "disagree": 0}, "mean_difference": -0.1, "mean_absolute_difference_as_percent_of_the_mean_size": 105.3, "mean_absolute_difference_in_changes_between_members_as_percent_of_their_mean_size": 21.1}, "RPBE against rev-vdW-DF2": {"on_each_member's_sign": {"agree": 1, "disagree": 0, "too_close_to_tell": 1}, "on_each_pair's_order": {"agree": 1, "disagree": 0}, "mean_difference": -0.07, "mean_absolute_difference_as_percent_of_the_mean_size": 73.7, "mean_absolute_difference_in_changes_between_members_as_percent_of_their_mean_size": 31.6}}}, {"quantity": "the barrier, as the rise from the reactants to the highest of them, the top and the products, in eV", "methods_and_checks": ["Plane-wave PAW DFT. rev-vdW-DF2 made the structures and vibrations, from starts that learned potentials proposed, and r²SCAN+rVV10, optB88-vdW and RPBE are single points on those structures. optB88-vdW is close kin to rev-vdW-DF2, so their agreement shows little, and RPBE has no dispersion, so it binds large fragments too weakly. A star marks what is adsorbed. Each fragment is alone in its cell on a clean face, where a film that grows is crowded and rough. Energies are electronic, with no zero-point energy unless they say so. Against 15 barriers of small molecules on Ru, Rh, Ir and NiAl, derived from measurements (three are those of functionals that match molecular beams, one of them RPBE), the mean absolute error was 0.41 eV (46% of the mean size) in rev-vdW-DF2, 0.50 (55%) in r²SCAN+rVV10, 0.35 (39%) in optB88-vdW and 0.16 (18%) in RPBE. On average rev-vdW-DF2 put the 7 from the gas 0.56 eV (77%) too low, the 5 splittings on the surface 0.29 eV (31%) too low and the 3 recombinations 0.28 eV (22%) too high. In rev-vdW-DF2, 29 differences between them of over 0.2 eV (0.87 on average) were 58% off, and 86% had the right sign. So rev-vdW-DF2 missed our pass mark (0.2 eV and 25%, with differences under 50% off and 85% right in sign). RPBE met it. Trends between faces are barely tested. No measured case had a halogen, a precursor or a large ligand, or was on Mo or a silicide."], "members": [{"member": "NiAl(100)", "note": "In DFT a rough band between a minimum of the reactants and one of the products showed no saddle above both, so the top is the highest minimum on it.", "rev-vdW-DF2": 0.82, "r²SCAN+rVV10": 0.97, "optB88-vdW": 0.7, "RPBE": 0.72}, {"member": "ScSi(010)", "rev-vdW-DF2": 1.35, "r²SCAN+rVV10": 1.44, "optB88-vdW": 1.39, "RPBE": 1.56}], "agreement": {"margin": 0.05, "all methods but RPBE": {"on_each_member's_sign": {"agree": 2, "disagree": 0}, "on_each_pair's_order": {"agree": 1, "disagree": 0}}, "all methods": {"on_each_member's_sign": {"agree": 2, "disagree": 0}, "on_each_pair's_order": {"agree": 1, "disagree": 0}}, "r²SCAN+rVV10 against rev-vdW-DF2": {"on_each_member's_sign": {"agree": 2, "disagree": 0}, "on_each_pair's_order": {"agree": 1, "disagree": 0}, "mean_difference": 0.12, "mean_absolute_difference_as_percent_of_the_mean_size": 11.1, "mean_absolute_difference_in_changes_between_members_as_percent_of_their_mean_size": 11.3}, "optB88-vdW against rev-vdW-DF2": {"on_each_member's_sign": {"agree": 2, "disagree": 0}, "on_each_pair's_order": {"agree": 1, "disagree": 0}, "mean_difference": -0.04, "mean_absolute_difference_as_percent_of_the_mean_size": 7.4, "mean_absolute_difference_in_changes_between_members_as_percent_of_their_mean_size": 30.2}, "RPBE against rev-vdW-DF2": {"on_each_member's_sign": {"agree": 2, "disagree": 0}, "on_each_pair's_order": {"agree": 1, "disagree": 0}, "mean_difference": 0.055, "mean_absolute_difference_as_percent_of_the_mean_size": 14.3, "mean_absolute_difference_in_changes_between_members_as_percent_of_their_mean_size": 58.5}}}]}